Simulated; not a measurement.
{"formula": "La2O2(SO4)", "space_group": "C2/c", "property": "sound speeds, the Debye temperature, and rough estimates of the thermal conductivity", "method": {"name": "Christoffel's equation for sound, starting from the crystal as relaxed in vdW-DF-cx", "program": "VASP 6.6.1", "run_in": "vdW-DF-cx", "by_quantity": ["Debye temperature, longitudinal speed of sound, transverse speed of sound: vdW-DF-cx, from the elastic constants"], "in_general": "The elastic constants, from strained cells in the ground state's own method, give the speeds and the Debye temperature. Cahill's model gives the conductivity of a glass, and Slack's formula a rough one for the crystal, with no scattering calculated and the anharmonicity guessed from Poisson's ratio. In our test on 51 measured crystals, with r²SCAN's elastic constants, Slack's was typically off by a factor of 2.6, either way. The ground state's own program gives the stresses. Our own scripts fit the elastic constants to them, and apply the published formulas."}, "structure": {"cell": {"a": 14.322, "b": 4.266, "c": 8.342, "beta": 107.05}, "sites": [["La", "8f", 0.1673, 0.0065, 0.0837], ["S", "4e", 0, 0.4433, 0.25], ["O", "8f", 0.0011, 0.2374, 0.3961], ["O", "8f", 0.0902, 0.3625, 0.7935], ["O", "8f", 0.247, 0.4865, 0.6234]], "relaxed_in": "vdW-DF-cx", "starting_structure": "a calculated one from the Materials Project"}, "values": {"longitudinal_sound_speed_of_a_polycrystal_in_km/s": 5.51, "shear_sound_speed_of_a_polycrystal_in_km/s": 2.77, "Debye_mean_of_the_sound_speeds_in_km/s": 3.09, "highest_sound_speed_in_any_direction_in_km/s": 5.79, "lowest_sound_speed_in_any_direction_in_km/s": 2.37, "acoustic_impedance_of_a_polycrystal_in_MRayl": 30.5, "Debye_temperature_from_the_elastic_constants_in_K": 386, "least_lattice_thermal_conductivity_at_300_K_by_Cahill's_model_in_W/(m_K)": 0.95, "lattice_thermal_conductivity_at_300_K_by_Slack's_formula_in_W/(m_K)": 2.3}, "notes_on_the_results": {"notes": ["Sound, from the elastic constants by VASP's vdW-DF-cx: in a polycrystal 5.51 km/s lengthwise and 2.77 in shear, from a bulk modulus of 112 GPa, a shear modulus of 42.3 GPa and a density of 5.53 g/cm³. Its acoustic impedance is 30.5 MRayl.", "The three waves' speeds in km/s are 5.40, 2.78 and 2.47 along a; 5.49, 3.42 and 2.42 along b; 5.45, 3.41 and 2.98 along c. Over all directions they range from 2.37 to 5.79.", "Debye temperature: 386 K, from a mean speed of 3.09 km/s, which is over the single crystal's directions and weights the slowest waves most.", "Cahill's model gives 0.95 W/(m K) at 300 K for the conductivity that its lattice would have as a glass, which is roughly the least that it could have.", "Slack's formula gives 2.3 W/(m K) at 300 K, for 18 atoms in the primitive cell and a Grüneisen parameter of 1.99, which is only guessed from Poisson's ratio, 0.33. No scattering of phonons was calculated."]}, "run_times": {"this_calculation": ["The learned potential PET-OMat, finite-difference Hessian to precondition DFT's relaxation, 9 runs (18 atoms): 12 to 15 s each on 4 vCPUs (AMD EPYC), summing to 2.0 min.", "VASP, vdW-DF-cx relaxation in a fixed cell for the elastic constants, 9 runs (18 atoms, 80 k-points): from 3.2 min (2 steps) to 16 min (3 steps) on 32 vCPUs, summing to 66 min.", "Together these used 35 vCPU-hours."]}}